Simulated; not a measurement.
{"series": "Monolayers with Na on the site of a cation beside a vacancy on the site of an anion", "what_changes": "the host", "about": "These values are gathered from the members' own records, and the series may have further members that aren't given here. A pair of members is compared in the methods that have both. The methods disagree on it if two put it in opposite orders, each by more than any stated margin, and it's otherwise too close to tell if one is within that margin. Signs are counted likewise. A percentage is null where the mean size is within the margin. Agreement between methods doesn't show that they're right.", "quantities": [{"quantity": "the neutral defect's formation energy, with every element from its own phase, in eV", "methods_and_checks": ["Plane-wave DFT, of single defects or pairs in free-standing monolayers, in cells of 72 to 252 sites at Γ, with no spin–orbit coupling. Each charge's lowest shape and spin was searched for, and charged cells are corrected to a lone defect. HSE06, r²SCAN+rVV10 and rev-vdW-DF2 are relaxed on their own lattices. The screened hybrid, whose exact exchange follows the sheet's screening, is a single point on HSE06's structure. X_Y is X on a site of Y, v a vacancy, ad an adatom and i an interstitial. The levels missed their lab check, by about 15% of the gap against 12 that were measured on substrates, and ordered those no better than chance. HSE06's type of doping was right in 24 of 26 cases. No formation energy was checked against a measurement."], "members": [{"member": "Na_B–v_N in h-BN", "HSE06": 9.76, "r²SCAN+rVV10": 9.43, "rev-vdW-DF2": 9.09}, {"member": "Na_In–v_Se in InSe", "note": "At the charge 0 the same atoms were 0.1 eV lower as another defect, in HSE06, which isn't counted.", "HSE06": 2.21, "r²SCAN+rVV10": 2.06, "rev-vdW-DF2": 1.6}, {"member": "Na_Sn–v_S in SnS₂", "HSE06": 2.13, "r²SCAN+rVV10": 2.24, "rev-vdW-DF2": 1.87}], "agreement": {"margin": 0.1, "all methods": {"on_each_member's_sign": {"agree": 3, "disagree": 0}, "on_each_pair's_order": {"agree": 2, "disagree": 0, "too_close_to_tell": 1}}, "r²SCAN+rVV10 against HSE06": {"on_each_member's_sign": {"agree": 3, "disagree": 0}, "on_each_pair's_order": {"agree": 2, "disagree": 0, "too_close_to_tell": 1}, "mean_difference": -0.123, "mean_absolute_difference_as_percent_of_the_mean_size": 4.2, "mean_absolute_difference_in_changes_between_members_as_percent_of_their_mean_size": 5.8}, "rev-vdW-DF2 against HSE06": {"on_each_member's_sign": {"agree": 3, "disagree": 0}, "on_each_pair's_order": {"agree": 2, "disagree": 0, "too_close_to_tell": 1}, "mean_difference": -0.513, "mean_absolute_difference_as_percent_of_the_mean_size": 10.9, "mean_absolute_difference_in_changes_between_members_as_percent_of_their_mean_size": 5.4}}}, {"quantity": "the (+1/0) level, in eV above the middle of each method's own gap", "methods_and_checks": ["Plane-wave DFT, of single defects or pairs in free-standing monolayers, in cells of 72 to 252 sites at Γ, with no spin–orbit coupling. Each charge's lowest shape and spin was searched for, and charged cells are corrected to a lone defect. HSE06, r²SCAN+rVV10 and rev-vdW-DF2 are relaxed on their own lattices. The screened hybrid, whose exact exchange follows the sheet's screening, is a single point on HSE06's structure. X_Y is X on a site of Y, v a vacancy, ad an adatom and i an interstitial. The levels missed their lab check, by about 15% of the gap against 12 that were measured on substrates, and ordered those no better than chance. HSE06's type of doping was right in 24 of 26 cases. No formation energy was checked against a measurement."], "members": [{"member": "Na_B–v_N in h-BN", "note": "HSE06's gap is 5.67 eV.", "HSE06": -2.62, "screened hybrid": -2.35, "r²SCAN+rVV10": -2.85, "rev-vdW-DF2": -2.55}, {"member": "Na_In–v_Se in InSe", "note": "HSE06's gap is 2.27 eV. At the charge +1 the same atoms were 0.3 eV lower as another defect, in HSE06, which isn't counted. At the charge 0 the same atoms were 0.1 eV lower as another defect, in HSE06, which isn't counted.", "HSE06": -0.75, "screened hybrid": -0.76, "r²SCAN+rVV10": -0.88, "rev-vdW-DF2": -0.7}, {"member": "Na_Sn–v_S in SnS₂", "note": "HSE06's gap is 2.52 eV. At the charge +1 the same atoms were 1.3 eV lower as another defect, in HSE06, which isn't counted.", "HSE06": -0.95, "screened hybrid": -0.95, "r²SCAN+rVV10": -0.94, "rev-vdW-DF2": -0.79}], "agreement": {"margin": 0.1, "all methods": {"on_each_member's_sign": {"agree": 3, "disagree": 0}, "on_each_pair's_order": {"agree": 2, "disagree": 0, "too_close_to_tell": 1}}, "screened hybrid against HSE06": {"on_each_member's_sign": {"agree": 3, "disagree": 0}, "on_each_pair's_order": {"agree": 3, "disagree": 0}, "mean_difference": 0.0867, "mean_absolute_difference_as_percent_of_the_mean_size": 6.5, "mean_absolute_difference_in_changes_between_members_as_percent_of_their_mean_size": 15.0}, "r²SCAN+rVV10 against HSE06": {"on_each_member's_sign": {"agree": 3, "disagree": 0}, "on_each_pair's_order": {"agree": 2, "disagree": 0, "too_close_to_tell": 1}, "mean_difference": -0.117, "mean_absolute_difference_as_percent_of_the_mean_size": 8.6, "mean_absolute_difference_in_changes_between_members_as_percent_of_their_mean_size": 12.8}, "rev-vdW-DF2 against HSE06": {"on_each_member's_sign": {"agree": 3, "disagree": 0}, "on_each_pair's_order": {"agree": 2, "disagree": 0, "too_close_to_tell": 1}, "mean_difference": 0.0933, "mean_absolute_difference_as_percent_of_the_mean_size": 6.5, "mean_absolute_difference_in_changes_between_members_as_percent_of_their_mean_size": 5.9}}}, {"quantity": "the (0/-1) level, in eV above the middle of each method's own gap", "methods_and_checks": ["Plane-wave DFT, of single defects or pairs in free-standing monolayers, in cells of 72 to 252 sites at Γ, with no spin–orbit coupling. Each charge's lowest shape and spin was searched for, and charged cells are corrected to a lone defect. HSE06, r²SCAN+rVV10 and rev-vdW-DF2 are relaxed on their own lattices. The screened hybrid, whose exact exchange follows the sheet's screening, is a single point on HSE06's structure. X_Y is X on a site of Y, v a vacancy, ad an adatom and i an interstitial. The levels missed their lab check, by about 15% of the gap against 12 that were measured on substrates, and ordered those no better than chance. HSE06's type of doping was right in 24 of 26 cases. No formation energy was checked against a measurement."], "members": [{"member": "Na_B–v_N in h-BN", "note": "HSE06's gap is 5.67 eV.", "HSE06": 0.69, "screened hybrid": 0.91, "r²SCAN+rVV10": 0.53, "rev-vdW-DF2": 0.65}, {"member": "Na_In–v_Se in InSe", "note": "HSE06's gap is 2.27 eV. At the charge 0 the same atoms were 0.1 eV lower as another defect, in HSE06, which isn't counted.", "HSE06": 0.85, "screened hybrid": 0.78, "r²SCAN+rVV10": 0.81, "rev-vdW-DF2": 0.93}, {"member": "Na_Sn–v_S in SnS₂", "note": "HSE06's gap is 2.52 eV.", "HSE06": -0.17, "screened hybrid": -0.17, "r²SCAN+rVV10": -0.14, "rev-vdW-DF2": -0.03}], "agreement": {"margin": 0.1, "all methods": {"on_each_member's_sign": {"agree": 2, "disagree": 0, "too_close_to_tell": 1}, "on_each_pair's_order": {"agree": 2, "disagree": 1}}, "screened hybrid against HSE06": {"on_each_member's_sign": {"agree": 3, "disagree": 0}, "on_each_pair's_order": {"agree": 2, "disagree": 1}, "mean_difference": 0.05, "mean_absolute_difference_as_percent_of_the_mean_size": 17.0, "mean_absolute_difference_in_changes_between_members_as_percent_of_their_mean_size": 28.4}, "r²SCAN+rVV10 against HSE06": {"on_each_member's_sign": {"agree": 3, "disagree": 0}, "on_each_pair's_order": {"agree": 3, "disagree": 0}, "mean_difference": -0.0567, "mean_absolute_difference_as_percent_of_the_mean_size": 13.5, "mean_absolute_difference_in_changes_between_members_as_percent_of_their_mean_size": 18.6}, "rev-vdW-DF2 against HSE06": {"on_each_member's_sign": {"agree": 2, "disagree": 0, "too_close_to_tell": 1}, "on_each_pair's_order": {"agree": 3, "disagree": 0}, "mean_difference": 0.06, "mean_absolute_difference_as_percent_of_the_mean_size": 15.2, "mean_absolute_difference_in_changes_between_members_as_percent_of_their_mean_size": 17.6}}}]}